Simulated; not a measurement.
{"formula": "BiTaO4", "space_group": "Pnna", "property": "the band gap in LAK, TASK, mTASK or HLE17, semilocal stand-ins for a hybrid", "method": {"name": "a meta-GGA made for gaps, starting from the crystal as relaxed in r²SCAN", "program": "VASP 6.6.1", "settings": {"functional": "TASK"}, "run_in": "TASK", "in_general": "Each meta-GGA is self-consistent on the ground state's structure and magnetic order, without spin–orbit coupling. In our tests against measured gaps, mean errors for s–p semiconductors and wide-gap insulators were: TASK +0.1 and −0.5 eV, mTASK +0.4 and +0.5, LAK −0.2 and −2.4, HLE17 −0.3 and −1.7, and r²SCAN −0.6 and −2.5. All were low for oxides with empty d shells, and TASK averaged −0.7 in oxides and fluorides. VASP gives the levels, and our own scripts find the band edges. Any check in GPAW calls Libxc through a wrapper of our own for LAK and HLE17, and makes some of its PAW files afresh.", "caveats": ["With Tl, Pb or Bi, TASK's gaps lay 0.9 eV over the measured ones on average in our 15 tests, partly for want of spin–orbit coupling."]}, "notes": ["With Tl, Pb or Bi, TASK's gaps lay 0.9 eV over the measured ones on average in our 15 tests, partly for want of spin–orbit coupling."], "values": {"band_gap_in_TASK_in_eV": 4.34, "excess_of_the_least_direct_gap_over_the_band_gap_in_TASK_in_eV": 0.02}, "structure": {"cell": {"a": 5.66, "b": 11.8, "c": 4.984}, "sites": [["Bi", "4c", 0.25, 0, 0.2209], ["Ta", "4d", 0.6363, 0.25, 0.25], ["O", "8e", 0.0848, 0.0977, 0.9123], ["O", "8e", 0.1435, 0.6959, 0.0059]], "relaxed_in": "r²SCAN", "starting_structure": "a measured one from the Crystallography Open Database"}, "notes_on_the_results": {"notes": ["Band gap in TASK, by VASP, on the structure that r²SCAN gave: 4.34 eV, indirect, from Γ to a point near k = (0.18, 0, 0). At their nearest, the two edges' k-points lie 0.20 Å⁻¹ apart. The least direct gap is 4.36 eV, at Γ. Here k is in the reciprocal axes of the conventional cell.", "Band gap in r²SCAN itself, by our DFT code in the ground state: 3.54 eV, indirect, from Γ to a point near k = (0.19, 0, 0)."]}, "run_times": {"this_calculation": ["VASP, TASK ground state and band-edge search (24 atoms, 24 k-points): 8.3 min on 16 vCPUs (Intel Xeon)."]}}